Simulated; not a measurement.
{"series": "AlH(CH3)2Cl* + Ti(CH3)Cl2* → Ti(CH3)2Cl2* + AlH(CH3)Cl*, on the clean faces of conductors", "what_changes": "the face", "about": "These values are gathered from the members' own records, and the series may have further members that aren't given here. A pair of members is compared in the methods that have both. The methods disagree on it if two put it in opposite orders, each by more than any stated margin, and it's otherwise too close to tell if one is within that margin. Signs are counted likewise. A percentage is null where the mean size is within the margin. Agreement between methods doesn't show that they're right.", "quantities": [{"quantity": "the reaction's energy, in eV", "methods_and_checks": ["Plane-wave PAW DFT. rev-vdW-DF2 made the structures and vibrations, from starts that learned potentials proposed, and r²SCAN+rVV10, optB88-vdW and RPBE are single points on those structures. optB88-vdW is close kin to rev-vdW-DF2, so their agreement shows little, and RPBE has no dispersion, so it binds large fragments too weakly. A star marks what is adsorbed. Each fragment is alone in its cell on a clean face, where a film that grows is crowded and rough. Energies are electronic, with no zero-point energy unless they say so. Against 9 binding energies of H, O and small molecules on Ru, Rh and Ir, derived from measurements, the mean absolute error was 0.33 eV (29% of the mean size) in rev-vdW-DF2, 0.49 (43%) in r²SCAN+rVV10, 0.33 (29%) in optB88-vdW and 0.29 (25%) in RPBE. In rev-vdW-DF2, all of them were too strong. RPBE's error is mostly that of NH₃ and two alkanes, which it binds too weakly or not at all. In rev-vdW-DF2, 7 differences between them of over 0.2 eV (0.61 on average) were 25% off, and 100% had the right sign. So rev-vdW-DF2 missed our pass mark (0.2 eV and 25%, with differences under 50% off and 85% right in sign). Trends between faces are barely tested. No measured case had a halogen, a precursor or a large ligand, or was on Mo or a compound. In all 26 whole reactions that were checked against tabulated enthalpies (of metal halides, carbonyls and RuO₄), all four methods put the way from the gaseous precursor to the film too far uphill, by a mean 1.6 to 1.9 eV a molecule (47% to 57% of the mean size). Their spread doesn't show this error, and how it's shared among the steps is unknown."], "members": [{"member": "Al₃Ti(110)", "note": "Ti(CH3)Cl2* has a moment in r²SCAN+rVV10 that differs from rev-vdW-DF2's by over 2 μB, so that energy may include the slab's own magnetism.", "rev-vdW-DF2": -0.38, "r²SCAN+rVV10": -0.27, "optB88-vdW": -0.39, "RPBE": -0.37}, {"member": "γ-TiAl(110)", "note": "AlH(CH3)2Cl* is 0.19 eV higher in rev-vdW-DF2 in the lowest pose found with no bond past the usual limit. Ti(CH3)Cl2* has a moment, but r²SCAN+rVV10 would make the whole slab a magnet. So that method ran without spin, and its energy includes rev-vdW-DF2's change with spin, of -0.01 eV. Ti(CH3)Cl2* has a moment in RPBE that differs from rev-vdW-DF2's by over 2 μB, so that energy may include the slab's own magnetism.", "rev-vdW-DF2": -0.36, "r²SCAN+rVV10": -0.34, "optB88-vdW": -0.43, "RPBE": -0.39}], "agreement": {"margin": 0.05, "all methods but RPBE": {"on_each_member's_sign": {"agree": 2, "disagree": 0}, "on_each_pair's_order": {"agree": 0, "disagree": 0, "too_close_to_tell": 1}}, "all methods": {"on_each_member's_sign": {"agree": 2, "disagree": 0}, "on_each_pair's_order": {"agree": 0, "disagree": 0, "too_close_to_tell": 1}}, "r²SCAN+rVV10 against rev-vdW-DF2": {"on_each_member's_sign": {"agree": 2, "disagree": 0}, "on_each_pair's_order": {"agree": 0, "disagree": 0, "too_close_to_tell": 1}, "mean_difference": 0.065, "mean_absolute_difference_as_percent_of_the_mean_size": 17.6, "mean_absolute_difference_in_changes_between_members_as_percent_of_their_mean_size": null}, "optB88-vdW against rev-vdW-DF2": {"on_each_member's_sign": {"agree": 2, "disagree": 0}, "on_each_pair's_order": {"agree": 0, "disagree": 0, "too_close_to_tell": 1}, "mean_difference": -0.04, "mean_absolute_difference_as_percent_of_the_mean_size": 10.8, "mean_absolute_difference_in_changes_between_members_as_percent_of_their_mean_size": null}, "RPBE against rev-vdW-DF2": {"on_each_member's_sign": {"agree": 2, "disagree": 0}, "on_each_pair's_order": {"agree": 0, "disagree": 0, "too_close_to_tell": 1}, "mean_difference": -0.01, "mean_absolute_difference_as_percent_of_the_mean_size": 5.4, "mean_absolute_difference_in_changes_between_members_as_percent_of_their_mean_size": null}}}, {"quantity": "the barrier, as the rise from the reactants to the highest of them, the top and the products, in eV", "methods_and_checks": ["Plane-wave PAW DFT. rev-vdW-DF2 made the structures and vibrations, from starts that learned potentials proposed, and r²SCAN+rVV10, optB88-vdW and RPBE are single points on those structures. optB88-vdW is close kin to rev-vdW-DF2, so their agreement shows little, and RPBE has no dispersion, so it binds large fragments too weakly. A star marks what is adsorbed. Each fragment is alone in its cell on a clean face, where a film that grows is crowded and rough. Energies are electronic, with no zero-point energy unless they say so. Against 15 barriers of small molecules on Ru, Rh, Ir and NiAl, derived from measurements (three are those of functionals that match molecular beams, one of them RPBE), the mean absolute error was 0.41 eV (46% of the mean size) in rev-vdW-DF2, 0.50 (55%) in r²SCAN+rVV10, 0.35 (39%) in optB88-vdW and 0.16 (18%) in RPBE. On average rev-vdW-DF2 put the 7 from the gas 0.56 eV (77%) too low, the 5 splittings on the surface 0.29 eV (31%) too low and the 3 recombinations 0.28 eV (22%) too high. In rev-vdW-DF2, 29 differences between them of over 0.2 eV (0.87 on average) were 58% off, and 86% had the right sign. So rev-vdW-DF2 missed our pass mark (0.2 eV and 25%, with differences under 50% off and 85% right in sign). RPBE met it. Trends between faces are barely tested. No measured case had a halogen, a precursor or a large ligand, or was on Mo or a silicide. In all 26 whole reactions that were checked against tabulated enthalpies (of metal halides, carbonyls and RuO₄), all four methods put the way from the gaseous precursor to the film too far uphill, by a mean 1.6 to 1.9 eV a molecule (47% to 57% of the mean size). Their spread doesn't show this error, and how it's shared among the steps is unknown."], "members": [{"member": "Al₃Ti(110)", "note": "Ti(CH3)Cl2* has a moment in r²SCAN+rVV10 that differs from rev-vdW-DF2's by over 2 μB, so that energy may include the slab's own magnetism.", "rev-vdW-DF2": 0.52, "r²SCAN+rVV10": 0.67, "optB88-vdW": 0.53, "RPBE": 0.74}, {"member": "γ-TiAl(110)", "note": "AlH(CH3)2Cl* is 0.19 eV higher in rev-vdW-DF2 in the lowest pose found with no bond past the usual limit. Ti(CH3)Cl2* has a moment, but r²SCAN+rVV10 would make the whole slab a magnet. So that method ran without spin, and its energy includes rev-vdW-DF2's change with spin, of -0.01 eV. Ti(CH3)Cl2* has a moment in RPBE that differs from rev-vdW-DF2's by over 2 μB, so that energy may include the slab's own magnetism.", "r²SCAN+rVV10": 0.55, "optB88-vdW": 0.47, "RPBE": 0.78}]}]}